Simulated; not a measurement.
{"formula": "YSc2ZnC", "space_group": "P4/mmm", "property": "relaxed structure and formation energy", "method": {"name": "r²SCAN", "program": "dft", "known_error": "On alloys and other crystals with few anions or none in our tests, it missed measured formation enthalpies by 0.05 eV per atom and volumes by 1.5% on average. Its competing phases and elements may have used any of our builds. Put on one zero, their energies agreed within 0.13 meV per atom in nine of ten, but about one magnetic run in fifty ended in another state."}, "notes": ["A learned potential took the relaxation's first steps, and DFT finished it. No distortion of lower symmetry was looked for, except any that an order of spins or orbitals brings, so the crystal may be unstable against one.", "The hull is built from a list of measured and predicted phases of these elements, in the same method. Most of those were relaxed by a learned potential and then loosely by DFT, which in a few left the potential's cell as it was.", "In our tests the cohesive energies of 22 transition metals missed by 0.4 eV per atom on average, and a compound carries its elements' errors in proportion.", "The states at the Fermi level are averaged over about 0.1 eV.", "Our list of phases has no other structure of this formula, so none was compared."], "caution": "Some of these results are doubtful; see the notes after them.", "structure": {"cell": {"a": 4.493, "c": 4.908}, "sites": [["Y", "1a", 0, 0, 0], ["Sc", "2e", 0, 0.5, 0.5], ["Zn", "1c", 0.5, 0.5, 0], ["C", "1b", 0, 0, 0.5]], "relaxed_in": "r²SCAN", "before_relaxation": {"source": "a calculated one from the Alexandria database", "space_group": "P4/mmm", "cell": {"a": 4.507, "c": 4.931}, "sites": [["Y", "1a", 0, 0, 0], ["Sc", "2e", 0, 0.5, 0.5], ["Zn", "1c", 0.5, 0.5, 0], ["C", "1b", 0, 0, 0.5]]}}, "values": {"formation_energy_eV_per_atom": -0.456, "energy_above_hull_meV_per_atom": 46, "cohesive_energy_eV_per_atom": 4.71, "band_gap_eV": 0.0, "states_at_fermi_level_per_eV_per_atom": 0.59, "unenhanced_sommerfeld_coefficient_mJ_per_K2_per_mol_of_atoms": 1.4, "density_g_per_cm3": 4.29, "volume_Å3_per_atom": 19.81, "magnetic_order": "ferromagnetic", "kind_of_order_is_decided_in_this_method": true, "net_moment_μB_per_formula_unit": 0.62, "dimensions_of_bonding": 3, "is_polar": false, "nearest_neighbours_Å": {"Sc–C": 2.25, "Y–C": 2.45, "Y–Zn": 3.18}, "neighbours": {"Y": "2 C at 2.45 Å (180° apart), 4 Zn at 3.18 Å and 8 Sc at 3.33 Å", "Sc": "2 C at 2.25 Å (180° apart), 4 Sc at 3.18 Å, 4 Y at 3.33 Å and 4 Zn at 3.33 Å", "Zn": "4 Y at 3.18 Å and 8 Sc at 3.33 Å [cuboctahedron]", "C": "4 Sc at 2.25 Å and 2 Y at 2.45 Å [CSc₄Y₂ octahedron]"}, "lowest_mixture_of_other_formulas": [{"formula": "Sc2C", "space_group": "R-3m", "share_of_atoms": 0.6, "formation_energy_eV_per_atom": -0.579, "structure_is_by_analogy": true}, {"formula": "YZn", "space_group": "Pm-3m", "share_of_atoms": 0.4, "formation_energy_eV_per_atom": -0.385, "structure_is_from": "the Materials Project"}], "energy_above_that_mixture_meV_per_atom": 46}, "notes_on_the_results": {"notes": ["The formation energy is relative to hcp Y (ferromagnetic in r²SCAN, unlike the real metal; the moments lower that metal by about 40 meV per Y atom), hcp Sc (ferromagnetic in r²SCAN, unlike the real metal; the moments lower that metal by about 40 meV per Sc atom), hcp Zn and graphite.", "DFT often gives a metal weak moments that the real one lacks, so this one's may not be real."]}, "run_times": {"relaxation_and_ground_state": ["The learned potential PET-MAD, first guess at the structure, which DFT may not use (5 atoms): 11 s on 4 vCPUs (Intel Xeon).", "r²SCAN single point, 11 runs: from 8 s (5 atoms, 5×5×5 k-mesh, spin-polarised) to 66 s (10 atoms, 216 k-points, spin-polarised, light settings) on 4 vCPUs (AMD EPYC), summing to 4.6 min.", "r²SCAN relaxation, 2 runs (5 atoms): 18 s (864 k-points, 4 steps) and 24 s (360 k-points, spin-polarised, 5 steps) on 4 vCPUs (AMD EPYC).", "r²SCAN single point with band energies (5 atoms, 864 k-points, bands at 205 k-points, spin-polarised): 12 s on 16 vCPUs (AMD EPYC).", "Together these used 25 vCPU-minutes."]}}